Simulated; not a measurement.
{"formula": "C4H8CdO6", "space_group": "P2_1/c", "property": "band gap", "method": {"name": "HSE06, without phonons or spin–orbit coupling, but for the values that name the coupling", "program": "dft"}, "notes": ["HSE06's band edges were sought on its k-mesh, at points where the ground state's bands lie at or near their edges, and where its own levels pointed to a narrower gap. So a place that symmetry doesn't fix is usually taken from those bands, and is only rough.", "Coordinates of k are in the reciprocal axes of the conventional cell."], "values": {"band_gap_eV": 6.27, "gap_type": "indirect", "valence_top_at": "near k = (0.22, 0, 0.48)", "conduction_bottom_at": "Γ", "least_direct_gap_eV": 6.33, "least_direct_gap_at": "Γ", "band_gap_with_spin_orbit_eV": 6.27}, "structure": {"cell": {"a": 7.572, "b": 12.256, "c": 7.812, "beta": 91.34}, "sites": [["Cd", "4e", 0.1746, 0.0907, 0.0783], ["H", "4e", 0.0377, 0.0052, 0.6751], ["H", "4e", 0.0209, 0.1078, 0.4009], ["H", "4e", 0.2406, 0.6239, 0.2318], ["H", "4e", 0.2957, 0.1635, 0.7611], ["H", "4e", 0.3169, 0.6753, 0.7585], ["H", "4e", 0.3652, 0.0444, 0.7913], ["H", "4e", 0.347, 0.6174, 0.037], ["H", "4e", 0.4165, 0.6795, 0.5615], ["C", "4e", 0.1375, 0.691, 0.5516], ["C", "4e", 0.3132, 0.7183, 0.6355], ["C", "4e", 0.3465, 0.661, 0.1595], ["C", "4e", 0.4838, 0.1338, 0.2459], ["O", "4e", 0.0211, 0.7391, 0.0195], ["O", "4e", 0.0635, 0.0428, 0.3404], ["O", "4e", 0.1124, 0.5907, 0.5135], ["O", "4e", 0.2572, 0.0905, 0.7963], ["O", "4e", 0.3708, 0.2073, 0.21], ["O", "4e", 0.4581, 0.0363, 0.1995]], "relaxed_in": "r²SCAN+rVV10", "starting_structure": "a measured one from the Crystallography Open Database"}, "ground_state": {"method": "r²SCAN+rVV10", "program": "dft", "energy_above_hull_meV_per_atom": 73, "band_gap_eV": 4.99, "magnetic_order": "none"}, "notes_on_the_results": {"notes": ["Spin–orbit coupling doesn't change the gap in r²SCAN on this structure, and so is taken not to change HSE06's."], "on_the_method": {"known_error": "In our tests on 19 crystals other than halides to which it gave over 6 eV, HSE06 missed the measured gap, mostly an edge of absorption, by 0.65 eV on average, and was usually too narrow."}}, "run_times": {"this_property": ["HSE06 single point with band energies (76 atoms, 8 k-points, bands at 6 k-points): 37 s on 32 vCPUs (Intel Xeon).", "r²SCAN single point, 2 runs (76 atoms): 9 s (16 k-points) and 22 s (60 k-points) on 16 vCPUs (AMD EPYC).", "r²SCAN single point with band energies, 2 runs (76 atoms, 16 k-points): 13 s (bands at 23 k-points) and 38 s (bands at 47 k-points) on 16 vCPUs (AMD EPYC).", "r²SCAN+SOC single point with band energies (76 atoms, 16 k-points, with a search for the band edges over many further k-points): 42 s on 16 vCPUs (AMD EPYC).", "Together these used 53 vCPU-minutes.", "Of these, the runs added for a study of the band edges with spin–orbit coupling (methods run: r²SCAN, r²SCAN+SOC) used 33 vCPU-minutes.", "A calculation may also rest on runs that weren't added for it."]}}